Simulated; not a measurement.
{"formula": "Ca3Zn2Ga2", "space_group": "Pbcm", "property": "relaxed structure and formation energy", "method": {"name": "r²SCAN", "program": "dft", "known_error": "On alloys and other crystals with few anions or none in our tests, it missed measured formation enthalpies by 0.05 eV per atom and volumes by 1.5% on average. Its competing phases and elements may have used any of our builds. Put on one zero, their energies agreed within 0.13 meV per atom in nine of ten, but about one magnetic run in fifty ended in another state."}, "notes": ["A learned potential took the relaxation's first steps, and DFT finished it. No distortion of lower symmetry was looked for, except any that an order of spins or orbitals brings, so the crystal may be unstable against one.", "The hull is built from a list of measured and predicted phases of these elements, in the same method. Most of those were relaxed by a learned potential and then loosely by DFT, which in a few left the potential's cell as it was.", "The states at the Fermi level are averaged over about 0.1 eV.", "A label such as Ca1 counts that element's sites, in the structure's order.", "The formation energy is relative to fcc Ca, hcp Zn and α-Ga.", "Our list of phases has no other structure of this formula, so none was compared."], "values": {"formation_energy_eV_per_atom": -0.41, "energy_above_hull_meV_per_atom": 37, "cohesive_energy_eV_per_atom": 2.53, "band_gap_eV": 0.0, "states_at_fermi_level_per_eV_per_atom": 0.36, "unenhanced_sommerfeld_coefficient_mJ_per_K2_per_mol_of_atoms": 0.85, "density_g_per_cm3": 3.96, "volume_Å3_per_atom": 23.41, "magnetic_order": "none", "dimensions_of_bonding": 3, "is_polar": false, "nearest_neighbours_Å": {"Zn–Ga": 2.58, "Ca–Ga": 3.08}, "neighbours": {"Ca1": "5 Ga (2 at 3.08, 1 at 3.23 and 2 at 3.44 Å), 4 Zn (2 at 3.20 and 2 at 3.26 Å) and 6 Ca (2 at 3.60, 2 at 3.77 and 2 at 3.82 Å)", "Ca2": "5 Ga at 3.10 to 3.60 Å, 4 Zn at 3.14 to 3.23 Å and 5 Ca at 3.60 to 3.82 Å", "Zn": "3 Ga (1 at 2.58, 1 at 2.62 and 1 at 2.64 Å), 1 Zn at 2.90 Å and 6 Ca at 3.14 to 3.26 Å", "Ga1": "4 Zn (2 at 2.62 and 2 at 2.64 Å) and 8 Ca at 3.38 to 3.60 Å [icosahedron]", "Ga2": "2 Zn at 2.58 Å (118° apart) and 7 Ca at 3.08 to 3.23 Å"}, "lowest_mixture_of_other_formulas": [{"formula": "Ca8Ga7", "space_group": "P2_13", "share_of_atoms": 0.476, "formation_energy_eV_per_atom": -0.519, "structure_is_by_analogy": true}, {"formula": "Ca2Zn3Ga", "space_group": "Cm", "share_of_atoms": 0.381, "formation_energy_eV_per_atom": -0.406, "structure_is_from": "the Materials Project"}, {"formula": "CaZn2", "space_group": "Imma", "share_of_atoms": 0.143, "formation_energy_eV_per_atom": -0.318, "structure_is_from": "the Materials Project"}], "energy_above_that_mixture_meV_per_atom": 37}, "structure": {"cell": {"a": 5.821, "b": 8.178, "c": 13.766}, "sites": [["Ca", "4d", 0.1495, 0.2428, 0.25], ["Ca", "8e", 0.3756, 0.6151, 0.6059], ["Zn", "8e", 0.1222, 0.5352, 0.0895], ["Ga", "4c", 0.1357, 0.25, 0], ["Ga", "4d", 0.3366, 0.5945, 0.25]], "relaxed_in": "r²SCAN", "before_relaxation": {"source": "a calculated one from the Alexandria database", "space_group": "Pbcm", "cell": {"a": 5.88, "b": 8.192, "c": 13.943}, "sites": [["Ca", "4d", 0.1455, 0.247, 0.25], ["Ca", "8e", 0.375, 0.6106, 0.605], ["Zn", "8e", 0.1233, 0.5396, 0.0904], ["Ga", "4c", 0.1452, 0.25, 0], ["Ga", "4d", 0.3454, 0.6002, 0.25]]}}, "notes_on_the_results": {"notes": ["No lower state came from starting with parallel or opposed spins."]}, "run_times": {"relaxation_and_ground_state": ["The learned potential PET-MAD, first guess at the structure, which DFT may not use (28 atoms): 10 s on 4 vCPUs (AMD EPYC).", "r²SCAN single point (28 atoms, 18 k-points, spin-polarised): 83 s on 4 vCPUs (Intel Xeon).", "r²SCAN single point, 12 runs: from 15 s (28 atoms, 60 k-points, light settings) to 1.8 min (28 atoms, 60 k-points, spin-polarised, light settings) on 16 vCPUs, summing to 9.1 min.", "r²SCAN relaxation (28 atoms, 60 k-points, 5 steps): 22 s on 16 vCPUs (AMD EPYC).", "r²SCAN single point with band energies (28 atoms, 105 k-points, bands at 100 k-points): 97 s on 16 vCPUs (Intel Xeon).", "Together these used 3.1 vCPU-hours."]}}